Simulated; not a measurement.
{"formula": "BaTi4O6", "space_group": "Pmm2", "property": "a calculation that gave no result", "of": {"calculation": "magnetocrystalline anisotropy", "settings": {"functional": "r2SCAN", "self-consistent": false}}, "method": {"name": "magnetocrystalline anisotropy, for the crystal as relaxed in r²SCAN+U (U = 1.4 eV on Ti)", "program": "dft"}, "notes": ["The remaining notes are on the crystal's structure and ground state.", "r²SCAN+U can choose the wrong magnetic order, or give one to a crystal that really has none.", "A U can give moments to a compound with one d electron that really has none, as it does the metal SrVO₃, and VO₂, whose ions really pair.", "With a U, an order of the d orbitals can distort a crystal far more than it really does."], "caution": "The crystal's structure or ground state is in some doubt; see the notes after the results.", "structure": {"cell": {"a": 4.059, "b": 8.228, "c": 4.019}, "sites": [["Ba", "1a", 0, 0, 0], ["Ti", "1b", 0, 0.5, 0.4968], ["Ti", "1d", 0.5, 0.5, 0.9975], ["Ti", "2h", 0.5, 0.2378, 0.498], ["O", "1b", 0, 0.5, 0.9982], ["O", "1c", 0.5, 0, 0.5068], ["O", "2g", 0, 0.2497, 0.5025], ["O", "2h", 0.5, 0.2496, 0.0051]], "relaxed_in": "r²SCAN+U (U = 1.4 eV on Ti)", "starting_structure": "a calculated one from the Alexandria database"}, "ground_state": {"method": "r²SCAN+U", "program": "dft", "energy_above_hull_meV_per_atom": 62, "magnetic_order": "antiferromagnetic"}, "notes_on_the_results": {"notes": ["The anisotropy is not settled, since r²SCAN loses the gap that the crystal has in its ground state; and since the spins' response to spin–orbit coupling could not be solved in second variation. The finest k-mesh has 150 points, with a smearing of 0.1 eV.", "The remaining notes are on the crystal's structure and ground state.", "The crystal's structure is within 0.1 Å of space group P4/mmm.", "The crystal's relaxation began in space group P4/mmm with 11 atoms in the primitive cell, and didn't keep that symmetry.", "The lowest calculated mixture of competing phases rests on the fitted energy of Ti, with which that metal's compounds are usually off by 0.1 eV for each of its atoms, and seldom by over 0.3. Alloys and other metal-rich compounds of Ti are left out in r²SCAN+U, and one of them might lower the mixture.", "Against the structure on which the magnetic orders were first compared, the lowest one's relaxation strains the crystal by up to 1.2%."]}, "run_times": {"this_calculation": ["r²SCAN single point with force-theorem magnetic anisotropy, stopped by an error (22 atoms, 60 k-points, spin-polarised): 63 s on 16 vCPUs (AMD EPYC).", "r²SCAN single point, 2 runs (22 atoms, 60 k-points, spin-polarised): 65 to 80 s each on 4 vCPUs (AMD EPYC).", "r²SCAN single point, 2 runs (22 atoms, 150 k-points, spin-polarised): 41 to 44 s each on 16 vCPUs (AMD EPYC).", "pymatgen, Ewald sums of magnetic dipoles: 1 s on 4 vCPUs (Intel Xeon).", "Together these used 49 vCPU-minutes."]}}